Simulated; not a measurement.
{"series": "Loss of thf from MH3(thf) as a neutral molecule, in the gas", "what_changes": "the central atom, M", "about": "These values are gathered from the members' own records, and the series may have further members that aren't given here. A pair of members is compared in the methods that have both. The methods disagree on it if two put it in opposite orders, each by more than any stated margin, and it's otherwise too close to tell if one is within that margin. Signs are counted likewise. A percentage is null where the mean size is within the margin. Agreement between methods doesn't show that they're right.", "quantities": [{"quantity": "the reaction's enthalpy at 298 K, in kJ/mol", "methods_and_checks": ["Single points, in Gaussian bases, on PBE0-D3(BJ) structures, with shared vibrational and spin–orbit terms. CCSD(T) is in a triple-zeta basis, with MP2's correction to quadruple zeta. A member may never have been made. The check that follows covers only the members that are marked as within it. On 25 measured binding enthalpies of neutral ligands (mostly CO on transition metals, and amines and ethers on group 13), ωB97M-V is off by a mean of 13 kJ/mol (12%), and misses the marks that were set beforehand."], "members": [{"member": "BH3(thf)", "note": "It's within the check.", "ωB97M-V": 88.2, "PBE0-D3(BJ)": 92.3, "r²SCAN-D4": 92.5, "ωB97M(2)": 89.2, "CCSD(T)": 86.4}, {"member": "AlH3(thf)", "note": "It's within the check.", "ωB97M-V": 108.4, "PBE0-D3(BJ)": 106.7, "r²SCAN-D4": 112.2, "ωB97M(2)": 107.5, "CCSD(T)": 109.1}, {"member": "GaH3(thf)", "note": "It's within the check.", "ωB97M-V": 68.6, "PBE0-D3(BJ)": 66.1, "r²SCAN-D4": 72.7, "ωB97M(2)": 71.9, "CCSD(T)": 73.0}], "agreement": {"margin": 4.0, "all methods": {"on_each_member's_sign": {"agree": 3, "disagree": 0}, "on_each_pair's_order": {"agree": 3, "disagree": 0}}, "PBE0-D3(BJ) against ωB97M-V": {"on_each_member's_sign": {"agree": 3, "disagree": 0}, "on_each_pair's_order": {"agree": 3, "disagree": 0}, "mean_difference": -0.0333, "mean_absolute_difference_as_percent_of_the_mean_size": 3.1, "mean_absolute_difference_in_changes_between_members_as_percent_of_their_mean_size": 16.6}, "r²SCAN-D4 against ωB97M-V": {"on_each_member's_sign": {"agree": 3, "disagree": 0}, "on_each_pair's_order": {"agree": 3, "disagree": 0}, "mean_difference": 4.07, "mean_absolute_difference_as_percent_of_the_mean_size": 4.6, "mean_absolute_difference_in_changes_between_members_as_percent_of_their_mean_size": 1.3}, "ωB97M(2) against ωB97M-V": {"on_each_member's_sign": {"agree": 3, "disagree": 0}, "on_each_pair's_order": {"agree": 3, "disagree": 0}, "mean_difference": 1.13, "mean_absolute_difference_as_percent_of_the_mean_size": 2.0, "mean_absolute_difference_in_changes_between_members_as_percent_of_their_mean_size": 10.6}, "CCSD(T) against ωB97M-V": {"on_each_member's_sign": {"agree": 3, "disagree": 0}, "on_each_pair's_order": {"agree": 3, "disagree": 0}, "mean_difference": 1.1, "mean_absolute_difference_as_percent_of_the_mean_size": 2.6, "mean_absolute_difference_in_changes_between_members_as_percent_of_their_mean_size": 15.6}}}, {"quantity": "the length of the bond that breaks, in Å", "methods_and_checks": ["Relaxed in PBE0-D3(BJ), in the DFT code. On 33 measured gas-phase bond lengths, PBE0-D3(BJ) is off by a mean of 0.009 Å (0.5%), and passes the marks that were set beforehand."], "members": [{"member": "BH3(thf)", "PBE0-D3(BJ)": 1.613}, {"member": "AlH3(thf)", "PBE0-D3(BJ)": 1.959}, {"member": "GaH3(thf)", "PBE0-D3(BJ)": 2.124}]}]}